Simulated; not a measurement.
{"formula": "BeF2", "space_group": "P6_222", "property": "Seebeck coefficient against doping and temperature", "of": {"carriers": "electrons"}, "method": {"name": "Boltzmann equation at a constant relaxation time, on r²SCAN's bands with spin–orbit coupling", "program": "The DFT code and BoltzTraP2 26.3.1", "known_error": "In our only tests with gaps over 1 eV in r²SCAN, on three oxides and TiCoSb, whose gaps reach 2.2 eV, it fell short of all 14 measured coefficients, typically by a third."}, "notes": ["BoltzTraP2 interpolated the bands from 53 k-points that symmetry leaves distinct, and misses further points near the edges by about 2 meV.", "Each mass is that of one parabolic band with as many electrons and the same conductivity or Seebeck coefficient.", "The values without an axis are for grains of all orientations side by side.", "While one sign of carrier conducts, the coefficient depends on how the relaxation time changes with energy, and not on its length. The second set of values has scattering in proportion to the density of states, which in doped crystals missed measurements by more, nearly always falling short, and sometimes had the wrong sign.", "The highest power factor is sought among the dopings of 10¹⁷ to 10²¹ per cm³ that give the coefficient the carriers' own sign, and leave the Fermi level within 0.5 eV of the gap.", "Doping only moves the Fermi level in the static crystal's bands, which is crude at 10²¹ per cm³. Phonon drag and polarons are left out, and whether the crystal can be so doped or so heated isn't calculated.", "The remaining notes are on the crystal's structure and ground state.", "A real form can lie above another if it is made at high pressure or temperature. DFT can also misrank two forms, as r²SCAN puts rutile above anatase, and hcp Co above bcc.", "The gap of a halide in r²SCAN is typically 25 to 35% too narrow, by our tests."], "caution": "Some of these results are doubtful; see the notes after them.", "structure": {"cell": {"a": 4.862, "c": 5.33}, "sites": [["Be", "3c", 0.5, 0, 0], ["F", "6j", 0.2093, 0.4186, 0.5]], "relaxed_in": "r²SCAN", "starting_structure": "a calculated one from the Materials Project"}, "values": {"net_doping_per_cm3": [1e+18, 1e+19, 1e+20, 1e+21], "seebeck_coefficient_microvolt_per_K": {"300 K": [-442, -249, -89, null], "600 K": [-532, -335, -152, null], "900 K": [-584, -387, -198, null]}, "seebeck_coefficient_with_scattering_by_density_of_states_microvolt_per_K": {"300 K": [-393, -205, -63, null], "600 K": [-485, -290, -116, null], "900 K": [-538, -341, -156, null]}, "seebeck_coefficient_by_axis_microvolt_per_K": {"a": {"300 K": [-442, -249, -89, null], "600 K": [-532, -335, -152, null], "900 K": [-585, -387, -198, null]}, "c": {"300 K": [-442, -248, -89, null], "600 K": [-532, -335, -152, null], "900 K": [-584, -387, -198, null]}}, "conductivity_over_relaxation_time_1e18_per_ohm_m_s": {"300 K": [0.042, 0.42, 4.1, null], "600 K": [0.041, 0.41, 4.1, null], "900 K": [0.041, 0.41, 4.0, null]}, "conductivity_over_relaxation_time_by_axis_1e18_per_ohm_m_s": {"a": {"300 K": [0.041, 0.41, 4.1, null], "600 K": [0.041, 0.41, 4.1, null], "900 K": [0.04, 0.4, 4.0, null]}, "c": {"300 K": [0.042, 0.42, 4.2, null], "600 K": [0.042, 0.42, 4.1, null], "900 K": [0.041, 0.41, 4.1, null]}}, "fermi_level_above_the_conduction_band_bottom_eV": {"300 K": [-0.07, 0.0, 0.11, null], "600 K": [-0.19, -0.07, 0.09, null], "900 K": [-0.33, -0.15, 0.06, null]}, "conductivity_mass_in_electron_masses": {"300 K": [0.68, 0.68, 0.68, null], "600 K": [0.68, 0.68, 0.69, null], "900 K": [0.69, 0.69, 0.7, null]}, "seebeck_mass_in_electron_masses": {"300 K": [0.67, 0.67, 0.67, null], "600 K": [0.67, 0.67, 0.67, null], "900 K": [0.68, 0.68, 0.68, null]}, "highest_power_factor_over_relaxation_time_1e10_W_per_m_K2_s": {"300 K": 3.5, "600 K": 9.6, "900 K": 18}, "doping_at_that_power_factor_per_cm3": {"300 K": 5e+19, "600 K": 1e+20, "900 K": 3e+20}, "seebeck_coefficient_at_that_power_factor_microvolt_per_K": {"300 K": -129, "600 K": -132, "900 K": -128}, "gap_of_these_bands_eV": 8.96}, "ground_state": {"method": "r²SCAN", "program": "dft", "energy_above_hull_meV_per_atom": 10, "magnetic_order": "none"}, "notes_on_the_results": {"notes": ["The bands have a gap of 8.96 eV, against a gap of 8.96 eV without spin–orbit coupling.", "Within 0.3 eV of their bottom, the conduction bands have minima at Γ (one valley).", "A null Seebeck coefficient at one doping is where the Fermi level would lie over 0.5 eV beyond the gap, which wasn't calculated.", "The remaining notes are on the crystal's structure and ground state.", "The crystal lies 10 meV per atom above another structure of this formula, a measured one (COD 4324085) in space group P3_121."]}, "run_times": {"this_property": ["r²SCAN+SOC single point with band energies, 2 runs (9 atoms, 5×5×5 k-mesh): 7 s (bands at 40 k-points) and 7 s (bands at 53 k-points) on 16 vCPUs.", "BoltzTraP2, band interpolation and Boltzmann transport (9 atoms, 18 bands, 53 irreducible k-points): 9 s on 4 vCPUs (AMD EPYC).", "BoltzTraP2, band interpolation and search for valleys (9 atoms, 18 bands, 53 irreducible k-points): 2 s on 4 vCPUs (AMD EPYC).", "Together these used 4.5 vCPU-minutes."]}}